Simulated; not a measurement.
{"film": "amorphous In₂O₃ (in cells of 150 atoms)", "defect": "one added H", "series": "Added H atoms in amorphous In₂O₃ (in cells of 150 atoms), from site to site", "method": "Plane-wave PAW DFT in our DFT code, at the one k-point (¼, ¼, ¼) and at the film's own fixed lattice. r²SCAN found the structures, with the middle of a smooth cutoff at 330 eV in the searches and then at 540 eV. HSE06, DD-PBE0 and HISS are single points at those structures, at 510 eV. DD-PBE0 has 1/ε∞ = 0.238 of exact exchange, by the film's calculated ε∞, and HISS is a double range-separated hybrid. An even number of electrons was relaxed without spin, and then tested for a lower magnetic state in r²SCAN, but in the hybrids only at saddles with a narrow gap. \"HSE06, relaxed\" is no single point, but has each structure converged again in HSE06. At each charge DFT relaxed starting structures about the site, and for a full shell that stayed there a learned potential proposed more. The lowest form at the site was taken, which needn't be the lowest in the cell. Where hops were searched, it then settled, step by step, into any lower minimum that it reaches with its electrons kept, either over less than 0.2 eV or, if that minimum is no hop away, by a way no higher than its lowest hop. Values are for the settled form unless they say otherwise. H was searched throughout one sphere, of radius 3.5 Å about an O, so its forms lie at different places. At +1 it's a hydroxyl. At −1 it was searched as H⁻ on metal, and separately as a hydroxyl beside two electrons that metals trap within 4.2 Å of the H, and a level takes the lower of those in each method unless it says otherwise. That second search mostly began by drawing two metals together as the O between them made way, or by making room for a lone pair on any Sn, Sb or Ge. It had no learned potential, hops or settling, so how fast its form arises is unknown, and charge 0 wasn't started from it. A formation energy has the Fermi level at the conduction edge, counts O from ½O₂ and H from ½H₂ at rest, and has Kumagai and Oba's correction for a charge's images. A level (q/q′) is the Fermi level at which those charges tie. Levels are counted from the same method's conduction edge in the perfect cell, with its atoms at rest, so a negative one is in the gap and a positive one in the band. That edge is at Γ, from a 2×2×2 mesh. Electrons that spread over more than a quarter of the atoms are the band's, and give no value. Atoms' shares and charges, lengths and harmonic wavenumbers are r²SCAN's. A free energy adds the ideal gas and three modes for each atom that comes or goes, and no other change in the film's vibrations or edges. To see whether the glass itself had relaxed, each full shell's form was undone, with any missing O put back in the best of up to 25 holes. A form one hop away wasn't, and may include such a gain. It's the end of one of the lowest few hops, and others may end lower. A metal counts as bonded to O and to H within 2.65 and 2.45 Å for In. A bond to O is broken or made if it passes that by 0.15 Å on both sides. Coordinates are in Å from the O, the vacant site, the H or the middle of two H.", "film's_making": "The film is modelled by 6 cubic and periodic cells of 150 atoms, with no surface and no hydrogen of their own. They're fully oxidised (In at +3), so no cation dopes them, and they have no carriers. A learned potential cooled each from a melt, at 30 K/ps from 1,900 to 700 K, at no pressure. 6 more of this film's cells were dropped for beginning to crystallise. r²SCAN relaxed the cells to zero pressure, though a cube keeps a shear stress, mostly of 1 to 2 GPa, and aged them: it put a vacancy (neutral, and +2) or a proton at each O, or a hydride beside each metal atom, relaxed, undid that and relaxed again, and kept forms that were over 0.04 eV lower with no O–O or metal–metal bond. A wider search can still find lower ones. A sputtered or ALD film isn't made so, and its structure may differ.", "known_errors": "A random sample of defects was repeated, across some tens of amorphous oxides of In or Sn with various other cations. At the same structures, 34 r²SCAN levels differed in VASP by 0.03 eV, and 70 formation energies by 0.05 (root mean squares; 2 and 4% of the gap). From each method's conduction edge, 136 levels lay on average 0.53 eV higher in r²SCAN than in the RPA with G₀W₀'s edge, and 0.38 higher in HSE06 (20 and 14% of G₀W₀'s gap). DD-PBE0's and HISS's differed from the RPA's by 2 and 4% of it (root mean squares), though their gaps are 19 and 23% wider. None of those was a one-electron level, or that of a hydroxyl's own search. At 16 sites in ten oxides with other cations than In, Ga and Zn, about 50% more starts were added to r²SCAN's search for a hydroxyl at −1. Fourteen kept their energy within 0.05 eV. One came out 0.09 eV higher, and one 0.74 lower, which lowers its level by about a third of r²SCAN's gap. The following tests are of the same methods in amorphous In–Ga–Zn oxides. At 34 sites r²SCAN's search was repeated with twice the effort and another seed. Of their 60 forms, 49 kept their energy within 0.05 eV. Seven came out lower, by up to 0.4 eV (about 30% of r²SCAN's gap), and four higher, by up to 0.75. Forms in five compositions were relaxed again in cells eight times as large, in r²SCAN at the lower cutoff and with no new search. Some bare vacancies then gave their electrons to the band, and fell by 0.4 to 1.5 eV (30% of r²SCAN's gap or more), so the small cell can hold forms that a film wouldn't. They were all three neutral ones whose filled level lay within 0.3 eV of the conduction edge, three of 13 from there to 0.7, and seven of nine at +1 within 0.6, but none of 13 deeper forms. With electrons kept at the defect, 39 levels moved by 0.05 eV (root mean square; 4% of that gap), and 81 formation energies by 0.06, but 20 others, in which more than five atoms move over 0.5 Å, by 0.18 (15%). Those tests were made before the hydroxyl was searched at −1. With about twice the starts its energy stayed within 0.05 eV at 17 of 24 sites, fell at six, by up to 0.3 eV (about 25% of r²SCAN's gap), and rose at one, by 0.4. A site then also starts from the whole cell's other minima, which lowered about one in eight, by a median of 0.3 eV and up to 1.2. Others may be missed by as much. In cells eight times as large, 20 forms with two electrons trapped beside one H were relaxed again too. Five of the nine whose filled level lay over r²SCAN's conduction edge or within 0.3 eV of it gave them to the band, but none of 11 deeper ones. With their electrons kept, their levels moved by 0.05 eV (root mean square; 3% of r²SCAN's gap). With the hydroxyl, 13 r²SCAN levels differed in VASP by 0.02 eV (2% of the gap), and 11 lay on average 0.57 eV over the RPA's, HSE06's 0.36 over, DD-PBE0's 0.04 under and HISS's 0.06 over (19, 12, 1 and 2% of G₀W₀'s gap). The correction for images puts its whole charge at the H, which by a model of two point charges lowers its level by about 0.02 eV.", "lab_check": "Nothing that this method gives for defects in this film has been checked against measurements. Against six measured amorphous oxides with Sn or Mg, HSE06's gaps were on average 31% too narrow, and HISS's and DD-PBE0's 12 and 15% off (root mean squares). What follows is of the same method in oxides of In, Ga and Zn alone. We found no measured thermodynamic level or formation energy of this defect in an amorphous film, so those and their trends with composition are unchecked. r²SCAN and HSE06 make H a shallow donor in crystalline ZnO, In₂O₃ and β-Ga₂O₃, as H or muonium is observed to be, while DD-PBE0 and HISS put its (+1/−1) level 0.3 eV under β-Ga₂O₃'s conduction edge. In dense amorphous InGaZnO₄ each method makes the lowest H⁺ stabler than the lowest H⁻ up to the conduction edge, in all eight cells, and in HSE06 no neutral atom was stable at any of 58 sites, as measured carriers and muons imply. A hydroxyl beside two trapped electrons, which was searched after that check, is stabler than the cell's lowest H⁺ at the edge in one of them in DD-PBE0 and HISS, and in none in r²SCAN or HSE06. With no bar set, H⁻'s filled level there (at the 50 or so sites where it stood out from the valence band) was on average 27% shallower in HSE06 than a measured state that grows with H but may be OH's, and 3 to 6% deeper in HISS and DD-PBE0. Five of hydrogen's harmonic wavenumbers in crystalline ZnO and In₂O₃ were 5.3% from measured ones in r²SCAN (root mean square, with the stretches' anharmonicity taken out), which just misses our bar of 5%. HSE06's gap of amorphous InGaZnO₄ is 21% under measured ones, and DD-PBE0's and HISS's are 8 to 9% over.", "cell": {"atoms": "In60 O90", "side_Å": 12.58, "film's_density_g/cm³": 7.01}, "site": "cell 4, site 82, an O that was chosen at random, apart from its cell's others, but its defect then led to a lower form of the cell, in which it needn't be a typical one", "cell's_gap_eV": {"r²SCAN": 1.01, "HSE06": 1.94, "DD-PBE0": 2.51, "HISS": 2.87, "HSE06, relaxed": 1.98}, "calculated_static_permittivity_in_the_correction": 16.6, "charges": [{"charge": "+1", "starting_structures": "50, of which 5 went to another place or bonding", "hydrogen_is": "a hydroxyl", "hydrogen": [{"nearest_O_Å": 1.04, "next_O_Å": 1.44, "between_those_O_Å": 2.47, "nearest_O's_metals": "In at 2.13 Å (6 O), In at 2.15 Å (6 O), In at 2.36 Å (5 O)", "Bader_charge_e": 0.63}], "from_the_chosen_site_Å": 1.61, "film's_change": {"furthest_move": "O by 1.56 Å", "move_over_0.5_Å": "8 O and 3 In", "bonds_broken": "10 In–O", "bonds_made": "11 In–O"}, "atoms_within_3.5_Å_xyz": "H 0.00 0.00 0.00; O -1.02 -0.01 0.18; O 1.43 0.07 -0.05; In 1.45 1.89 1.13; O -0.31 -1.49 -2.27; In -2.15 -1.45 -0.91; In 2.03 -1.72 0.86; In 1.55 -0.19 -2.33; In -1.36 -0.97 2.31; In -2.21 1.78 0.33; O 0.70 -1.29 2.58; O 0.96 2.82 -0.87; O -0.69 2.84 1.22; O -1.98 -2.44 0.92; O 0.10 1.19 -3.26", "H's_wavenumbers_cm⁻¹": [2262, 1240, 1156], "formation_energy_eV": {"r²SCAN": -1.7, "HSE06": -1.69, "DD-PBE0": -1.42, "HISS": -1.42, "HSE06, relaxed": -1.7}, "of_which_the_images'_correction_in_r²SCAN_eV": 0.09}, {"charge": "0", "searched_without": "any start from the hydroxyl beside trapped electrons, which with one electron may be a form too, and the lowest", "starting_structures": "2, of which 2 gave electrons to the conduction band", "no_form": "r²SCAN found none here, and the hybrids weren't tried."}, {"charge": "−1", "searched_as": "H⁻ on metal", "starting_structures": "46, of which 6 went to another place or bonding and 11 gave electrons to the conduction band", "hydrogen_is": "H on metal", "hydrogen": [{"nearest_O_Å": 2.468, "its_metals": "In at 1.86 Å (5 O), In at 1.89 Å (5 O)", "Bader_charge_e": -0.47}], "from_the_chosen_site_Å": 2.24, "film's_change": {"furthest_move": "O by 0.65 Å", "move_over_0.5_Å": "1 O", "bonds_made": "1 In–O"}, "atoms_within_3.5_Å_xyz": "H 0.00 0.00 0.00; In -1.27 -1.35 -0.18; In 1.64 0.24 0.92; O -2.14 0.15 1.21; In -1.55 1.91 0.31; O 0.62 2.30 0.83; O 0.68 -2.06 -1.40; O 2.21 0.72 -1.14; O -0.98 1.87 -1.67; O 0.45 -0.03 2.87; O -0.78 -2.50 1.49; O 2.13 -1.87 1.12; O -1.80 -1.19 -2.18; In 1.51 -0.60 -2.62; In 1.16 2.59 -1.25", "H's_wavenumbers_cm⁻¹": [1627, 895, 777], "highest_filled_Kohn–Sham_level_with_over_8%_on_H,_where_near_or_over_the_valence_edge_eV": {"HSE06": -1.68, "DD-PBE0": -2.25, "HISS": -2.52, "HSE06, relaxed": -1.69}, "formation_energy_eV": {"r²SCAN": 1.44, "HSE06": 1.37, "DD-PBE0": 1.11, "HISS": 1.01, "HSE06, relaxed": 1.35}, "of_which_the_images'_correction_in_r²SCAN_eV": 0.08, "to_add_for_a_free_energy_eV": {"for its H, against 0.05 bar of H₂": {"100 °C": 0.32}}}, {"charge": "−1", "searched_as": "a hydroxyl beside two trapped electrons", "starting_structures": "91, of which 68 gave electrons to the conduction band and 5 went to another place or bonding", "hydrogen_is": "a hydroxyl", "hydrogen": [{"nearest_O_Å": 0.977, "next_O_Å": 1.93, "between_those_O_Å": 2.85, "nearest_O's_metals": "In at 2.12 Å (6 O), In at 2.16 Å (5 O), In at 2.31 Å (5 O)", "Bader_charge_e": 0.59}], "trapped_electrons": {"of_the_highest_filled_level": "In with 4 O has 20% (and gains 0.64 e), In with 5 O has 12% (and gains 0.33 e)", "closest_of_those_metals": "In–In at 2.84 Å, against 3.56 in the perfect film"}, "from_the_chosen_site_Å": 2.93, "film's_change": {"furthest_move": "O by 1.85 Å", "move_over_0.5_Å": "6 O and 2 In", "bonds_broken": "6 In–O", "bonds_made": "5 In–O"}, "atoms_within_3.5_Å_xyz": "H 0.00 0.00 0.00; O -0.28 0.74 0.57; O 0.71 -0.81 -1.60; O 0.67 -1.32 1.78; In -0.84 2.28 -0.77; In -1.45 -1.23 -1.72; In 1.87 1.52 0.90; In 2.03 -1.62 -0.27; O 1.49 1.88 -1.13; In -0.67 0.17 2.62; O -1.34 0.98 -2.30; O -0.99 -2.75 -0.39; O 3.08 -0.30 0.92; In -0.35 -3.07 1.55; O 1.49 1.02 2.96", "H's_wavenumbers_cm⁻¹": [3467, 1029, 794], "trapped_electrons'_Kohn–Sham_level_eV": {"r²SCAN": 0.17, "HSE06": -0.27, "DD-PBE0": -0.83, "HISS": -0.71, "HSE06, relaxed": -0.35}, "formation_energy_eV": {"r²SCAN": 1.21, "HSE06": 0.97, "DD-PBE0": 0.72, "HISS": 0.69, "HSE06, relaxed": 0.9}, "of_which_the_images'_correction_in_r²SCAN_eV": 0.07, "relaxed_at_+1,_in_r²SCAN_at_the_lower_cutoff": {"over_the_form_given_at_+1_eV": 0.65, "film's_furthest_atom_from_its_first_place_Å": 0.63}}], "level_(+1/−1)_from_the_conduction_edge_eV": {"r²SCAN": 1.45, "HSE06": 1.33, "DD-PBE0": 1.07, "HISS": 1.06, "HSE06, relaxed": 1.3}, "that_level_with_each_form_at_−1_eV": {"searched as H⁻ on metal": {"r²SCAN": 1.57, "HSE06": 1.53, "DD-PBE0": 1.26, "HISS": 1.21, "HSE06, relaxed": 1.52}, "searched as a hydroxyl beside two trapped electrons": {"r²SCAN": 1.45, "HSE06": 1.33, "DD-PBE0": 1.07, "HISS": 1.06, "HSE06, relaxed": 1.3}}, "stable_charge_at_the_conduction_edge,_before_any_hop": {"r²SCAN": "+1", "HSE06": "+1", "DD-PBE0": "+1", "HISS": "+1", "HSE06, relaxed": "+1"}, "those_methods_agree_on_it": true, "notes": ["Adding this defect and undoing it lowered the cell by 0.17 eV in r²SCAN, so the search began again from the lower cell, in which the chosen O may have moved, and all values are counted from that.", "At charge +1, the film doesn't go back once the defect is undone, but in r²SCAN stays 0.10 eV over where it began.", "In the second form at −1, in r²SCAN and HSE06, the highest filled level lies over the conduction edge or within 0.3 eV of it, so in a larger cell the band may take its electrons."], "note_on_the_runs": "A run of rough relaxations has up to four, with the time of all and the steps of the longest.", "run_times": ["rough r²SCAN relaxations of a search, in our DFT code, 115 runs (150 to 151 atoms): 47 to 1,616 s each on 4 vCPUs (AMD EPYC, Intel Xeon).", "relaxations with a learned potential, and not DFT, 6 runs (151 atoms): 4 to 10 s each on one shared H100.", "r²SCAN relaxation and single point, in our DFT code, 9 runs (150 to 151 atoms): 132 to 530 s each on 8 vCPUs (AMD EPYC, Intel Xeon).", "single points in HSE06, DD-PBE0, HISS, with the search for lower states, in our DFT code, 4 runs (150 to 151 atoms): 35 to 57 s each on one H100.", "HSE06 relaxation and single point, in our DFT code, 4 runs (150 to 151 atoms): 21 to 31 s each on one H100.", "r²SCAN force constants by finite differences, in our DFT code, 3 runs (151 atoms): 149 to 615 s each on 8 vCPUs (AMD EPYC, Intel Xeon).", "the molecule H₂ in each method, in our DFT code (2 atoms): 105 s on 8 vCPUs (AMD EPYC).", "single points in r²SCAN, HSE06, DD-PBE0, HISS, with the search for lower states, in our DFT code (150 atoms): 111 s on one H100.", "single points in HSE06, with the search for lower states, in our DFT code (150 atoms): 32 s on one H100."]}